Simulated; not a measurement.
{"formula": "CuCrS2", "space_group": "R3m", "property": "Raman spectrum", "method": {"name": "harmonic modes at Γ, from force constants by displacements in r²SCAN", "program": "The DFT code, with our own scripts for the modes and their symmetries", "known_error": "In our tests on 11 magnets with a gap, ten of them with a U, half of 62 measured Raman lines were met within 1.2%, and nine in ten within 3.8%."}, "notes": ["Only a few kinds of bond are examined in naming a mode's motion, so it may also stretch others.", "The lines' areas aren't calculated.", "Scattering by magnons is left out.", "The remaining notes are on the crystal's structure and ground state.", "r²SCAN can choose the wrong magnetic order, or give one to a crystal that really has none."], "caution": "The crystal's structure or ground state is in some doubt; see the notes after the results.", "values": {"lines_allowed_by_symmetry": 6, "strongest_line_cm-1": null, "strongest_line_percent_of_area": null, "strongest_line_efficiency_1e-9_per_cm_per_sr": null, "total_efficiency_1e-9_per_cm_per_sr": null, "lines": [{"frequency_cm-1": 82, "symmetry": "E", "kinetic_energy_and_motion": "Cu 60%, Cr 25%"}, {"frequency_cm-1": 230, "symmetry": "A1", "kinetic_energy_and_motion": "Cu 56%, S 32%; stretches Cu–S"}, {"frequency_cm-1": 247, "symmetry": "E", "kinetic_energy_and_motion": "S 92%; stretches Cu–S"}, {"frequency_cm-1": 296, "symmetry": "A1", "kinetic_energy_and_motion": "S 55%, Cr 40%"}, {"frequency_cm-1": 315, "symmetry": "E", "kinetic_energy_and_motion": "S 58%, Cr 42%"}, {"frequency_cm-1": 409, "symmetry": "A1", "kinetic_energy_and_motion": "S 78%, Cr 18%; stretches Cu–S"}], "optical_modes_by_where_symmetry_allows_them": {"Raman and infrared": "3A1 + 3E"}}, "structure": {"cell": {"a": 3.512, "c": 18.345}, "sites": [["Cu", "3a", 0, 0, 0], ["Cr", "3a", 0, 0, 0.1466], ["S", "3a", 0, 0, 0.4007], ["S", "3a", 0, 0, 0.8807]], "relaxed_in": "r²SCAN", "starting_structure": "a measured one from the Crystallography Open Database"}, "ground_state": {"method": "r²SCAN", "program": "dft", "energy_above_hull_meV_per_atom": 10, "magnetic_order": "antiferromagnetic"}, "notes_on_the_results": {"notes": ["With the k-points that this response needs, the cell is over our size limit.", "A separate calculation of its harmonic spectrum, by frozen waves, found no imaginary mode at its own wavevectors.", "The remaining notes are on the crystal's structure and ground state.", "Learned potentials relaxed some other structures of this formula and put them higher, and DFT didn't calculate them, so one may still be lower.", "Without a U, the gap in r²SCAN of a compound with moments on an open d shell can be several times too narrow."]}, "run_times": {"this_property": ["r²SCAN finite-difference Γ-point phonons with their ground state (8 atoms, 196 k-points, spin-polarised): 3.0 min on 16 vCPUs (AMD EPYC).", "PBEsol single point (8 atoms, 100 k-points, spin-polarised): 6 s on 4 vCPUs (AMD EPYC).", "PBEsol DFPT Raman tensors and χ⁽²⁾ with their ground state, out of memory (8 atoms, 100 k-points, 2,880-point non-uniform k-mesh for the field's response in a reduced basis, spin-polarised): 14 min on 32 vCPUs (AMD EPYC).", "Together these used 8.1 vCPU-hours."]}}